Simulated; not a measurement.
{"formula": "LuTaO4", "space_group": "C2/c", "property": "point defect", "of": {"defect": "interstitial H"}, "method": {"name": "r²SCAN supercell at one k-point, searched from several starting structures in PBEsol, corrected for its size, and set against HSE06's band edges", "program": "VASP 6.6.1, with our DFT code for the band edges and the permittivity, and pydefect 0.10.1 for the correction", "known_error": "Hydrogen's levels were 0.07 eV from measured ones on average in eight semiconductors, though in wide gaps it came out deep where a shallow state is also seen; formation energies were 0.5 eV off for Schottky and Frenkel pairs, nearly all in halides, and a like calculation of neutral oxygen vacancies was 0.8 eV off."}, "notes": ["Charges from +1 to −1 were calculated, in a supercell of 60 atoms whose images lie 9.7 Å apart. There, at one mean-value k-point, away from Γ, VASP relaxed twelve defect structures with PBEsol, and then, with r²SCAN, the best at each charge that the defect held. A relaxation stops, often at its first step in the second functional, once it is predicted to gain under 4 meV more in the first or 8 meV in the second, and that gain is counted. One that runs out of steps may have up to 50 meV left. The size correction (after Kumagai and Oba) uses a static permittivity of 14 to 29 by axis.", "Only its likeliest places were calculated, so a lower one may have been missed. Only the nearest neighbours are listed, so longer bonds may be left out. In such a compound of Ta, HSE06's gap may be too wide as well as too narrow, and the levels' depths err with it. The edges' error also passes into the formation energies of charged states, and of those with a shallow or localised carrier.", "The remaining notes are on the crystal's structure and ground state.", "In a wide-gap oxide of Ti, V, Nb, Ta, Mo or W, the gap in r²SCAN is typically 0 to 15% below the measured edge of absorption, by our tests."], "caution": "Some of these results are doubtful; see the notes after them.", "structure": {"cell": {"a": 6.918, "b": 10.831, "c": 5.025, "beta": 131.04}, "sites": [["Lu", "4e", 0, 0.1314, 0.25], ["Ta", "4e", 0, 0.6033, 0.25], ["O", "8f", 0.1612, 0.2887, 0.6608], ["O", "8f", 0.246, 0.4684, 0.2173]], "relaxed_in": "r²SCAN", "starting_structure": "a calculated one from the Materials Project"}, "values": {"host_band_gap_eV": 5.72, "stable_charges": [1, -1], "transition_levels": [{"charges": "+1/-1", "above_valence_band_eV": 4.03, "below_conduction_band_eV": 1.69}], "formation_energy_with_fermi_level_at_valence_band_top_eV": {"+1": -1.83, "-1": 6.22}, "formation_energy_with_fermi_level_in_mid_gap_eV": 1.03, "growth_for_these_energies": {"favours_the_defect": "most", "chemical_potentials_from_elements_at_0_K_eV": {"H": -0.71}, "in_equilibrium_with": ["H₂ gas at 1000 K and 1 bar"]}}, "ground_state": {"method": "r²SCAN", "program": "our DFT code", "energy_above_hull_meV_per_atom": 0, "magnetic_order": "none"}, "notes_on_the_results": {"notes": ["Aligned by the mean electrostatic potential, HSE06's valence-band top lies 0.74 eV below r²SCAN's, and its conduction-band bottom 0.37 eV above r²SCAN's, whose gap is 4.60 eV with the supercell's settings. These values leave out spin–orbit coupling, which narrows the ground state's gap by 0.05 eV. Unless it is said below, a deep level stays put while those edges move, so its depth changes by that edge's shift.", "The level (+1/−1) takes more than one electron at once (negative U), and there the charge 0 lies 0.55 eV higher with its electron self-trapped (and its self-interaction taken out).", "At a charge of +1, it has 1 O at 1.01 Å. At a charge of −1, it has 1 Ta at 1.82 Å, 2 O at 2.10 to 2.14 Å and 1 Lu at 2.12 Å.", "These further numbers aren't settled. The distortion that traps the electron costs 0.99 eV, so that its light would peak at 3.59 eV.", "With the Fermi level at the valence-band top, the formation energy is 2.75 eV at a charge of 0. By these runs that charge is never stable.", "H₂ is taken as no richer than at 1000 K and 1 bar, and all else is at 0 K. Steam and hydrogen's other gaseous compounds are counted only as solids at 0 K, so in a crystal that hydrogen reduces easily the true formation energy is higher. With the Fermi level less than 1.83 eV above the valence-band top its energy is below zero, so it would form until it had pushed the Fermi level back.", "Another form of this crystal is 3 meV per atom lower, so this one may be unstable to a distortion that this supercell can't hold."]}, "run_times": {"this_property": ["Our DFT code, r²SCAN single point (12 atoms, 75 k-points): 8 s on 4 vCPUs (AMD EPYC).", "Our DFT code, HSE06 single point with band energies (12 atoms, 45 k-points, bands at 4 k-points): 45 s on 16 vCPUs (AMD EPYC).", "Our DFT code, r²SCAN single point with band energies (12 atoms, 147 k-points, bands at 4 k-points): 12 s on 4 vCPUs (AMD EPYC).", "Our DFT code, r²SCAN DFPT Γ-point phonons, permittivity and Born charges with their ground state (12 atoms, 75 k-points, further k-points of its own for the field's response): 20 s on 16 vCPUs (AMD EPYC).", "pydefect, finite-size charge corrections, 16 runs: 2 to 3 s each on 4 vCPUs (AMD EPYC), summing to 44 s.", "Its runs, timed or not, include those on the perfect crystal, and any on an element, but not those behind its hull of competing phases."]}}